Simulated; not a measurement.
{"formula": "Sr5Ga6O14", "space_group": "P2_1/c", "property": "lattice thermal conductivity", "of": {"temperature_K": 600}, "method": {"name": "the phonons' Boltzmann equation with three-phonon, four-phonon and isotope scattering, and wave-like tunnelling between branches, on forces from r²SCAN", "program": "The DFT code, phono3py 4.13 and FourPhonon 1.3, with our own scripts for the force constants", "known_error": "In our test of r²SCAN near 300 K on 7 crystals with such strongly damped phonons, it was typically a factor of 1.4 from the measured value, and mostly too low."}, "notes": ["The conductivity is a mean over directions, for the perfect lattice as it is at 0 K, whether or not that survives to this temperature.", "The force constants were fitted to the forces in 70 randomly displaced supercells, with Born charges found by perturbation theory with r²SCAN.", "The strongest bonds set the cubic forces' share, which says little of a loosely held atom.", "The carriers' medians are weighted by the heat that each mode carries, and that of the free path needn't be the product of the other two. These medians follow whichever modes still carry the heat, so more scattering can raise them.", "Branches are counted from the lowest at each wavevector.", "The phonons' mesh has 75 wavevectors, and a listed mode's share of the heat is that of all its equivalent wavevectors together. The modes nearest Γ also stand for the longer waves that the mesh misses, so their shares, and those of the lowest frequencies, depend on the mesh. The four-phonon rates are sampled at random, so the lifetime and share of a mode that is scattered mostly that way can be far off.", "Tunnelling between branches is in the conductivity, and is left out of the shares of the heat and of the medians.", "The grains' walls are taken to scatter every phonon. The values by axis within one grain have the bulk crystal's tunnelling.", "An element's sites are numbered in the order in which the structure lists them.", "Wavevectors q are in the reciprocal axes of the conventional cell.", "The remaining notes are on the crystal's structure and ground state.", "The measured crystal that matches it was made under high pressure, and may be only metastable at normal pressure.", "The gap in r²SCAN is typically 20 to 30% too narrow, by our tests."], "caution": "Some of these results are doubtful; see the notes after them.", "structure": {"cell": {"a": 8.156, "b": 8.191, "c": 10.894, "beta": 92.33}, "sites": [["Sr", "2a", 0, 0, 0], ["Sr", "4e", 0.1593, 0.09, 0.469], ["Sr", "4e", 0.4083, 0.7477, 0.0026], ["Ga", "4e", 0.1043, 0.7287, 0.7394], ["Ga", "4e", 0.2688, 0.0862, 0.753], ["Ga", "4e", 0.3867, 0.0598, 0.2122], ["O", "4e", 0.1015, 0.1816, 0.8377], ["O", "4e", 0.1058, 0.7208, 0.9056], ["O", "4e", 0.1633, 0.5774, 0.1618], ["O", "4e", 0.228, 0.5819, 0.6515], ["O", "4e", 0.3369, 0.2381, 0.6387], ["O", "4e", 0.4133, 0.0586, 0.3771], ["O", "4e", 0.4243, 0.0104, 0.8654]], "relaxed_in": "r²SCAN", "starting_structure": "a measured one from the Crystallography Open Database"}, "values": {"conductivity_W_per_m_K": 1.1, "conductivity_by_axis_W_per_m_K": {"a": 1.2, "b": 1.2, "c": 0.85}, "isotopically_pure_conductivity_W_per_m_K": 1.1, "conductivity_in_100_nm_grains_W_per_m_K": 1.0, "conductivity_by_axis_within_one_100_nm_grain_W_per_m_K": {"a": 1.1, "b": 1.1, "c": 0.84}, "frequency_below_which_heat_is_carried_in_100_nm_grains_cm-1": {"50%": 59, "90%": 350}, "percent_of_heat_by_the_lowest_three_branches_in_100_nm_grains": 48, "lattice_thermal_diffusivity_mm2_per_s": 0.41, "isochoric_heat_capacity_MJ_per_m3_K": 2.66, "heat_carriers": {"median_free_path_nm": 4.3, "median_speed_km_per_s": 2.3, "median_lifetime_ps": 1.6, "percent_of_heat_capacity_that_carries_half_the_heat": 0.49}, "frequency_below_which_heat_is_carried_cm-1": {"50%": 46, "90%": 321}, "percent_of_heat_by_frequency_cm-1": {"0 to 100": 71, "100 to 200": 13, "200 to 300": 5, "300 to 400": 4, "400 to 500": 1, "500 to 600": 3, "over 600": 3}, "percent_of_heat_by_branch": {"1": 14, "2": 26, "3": 13, "4": 1, "5": 5, "6": 1, "7 to 150": 40}, "modes_that_carry_the_most_heat": [{"branch": 2, "at": "q = (0, 1/5, 0)", "equivalent_wavevectors": 2, "frequency_cm-1": 26, "speed_km_per_s": 3.0, "lifetime_ps": 14, "percent_of_heat": 7.8}, {"branch": 2, "at": "q = (1/5, 0, 0)", "equivalent_wavevectors": 2, "frequency_cm-1": 26, "speed_km_per_s": 3.0, "lifetime_ps": 12, "percent_of_heat": 6.7}, {"branch": 3, "at": "q = (1/5, 0, 0)", "equivalent_wavevectors": 2, "frequency_cm-1": 43, "speed_km_per_s": 4.7, "lifetime_ps": 4.7, "percent_of_heat": 6.6}, {"branch": 3, "at": "q = (0, 1/5, 0)", "equivalent_wavevectors": 2, "frequency_cm-1": 46, "speed_km_per_s": 5.1, "lifetime_ps": 2.6, "percent_of_heat": 4.2}, {"branch": 5, "at": "q = (0, 0, 1/3)", "equivalent_wavevectors": 2, "frequency_cm-1": 60, "speed_km_per_s": 4.5, "lifetime_ps": 1.6, "percent_of_heat": 3.0}, {"branch": 2, "at": "q = (1/5, 0, −1/3)", "equivalent_wavevectors": 2, "frequency_cm-1": 39, "speed_km_per_s": 2.8, "lifetime_ps": 5.3, "percent_of_heat": 2.9}, {"branch": 2, "at": "q = (1/5, 1/5, 0)", "equivalent_wavevectors": 4, "frequency_cm-1": 31, "speed_km_per_s": 2.3, "lifetime_ps": 3.7, "percent_of_heat": 2.3}, {"branch": 1, "at": "q = (1/5, 0, 0)", "equivalent_wavevectors": 2, "frequency_cm-1": 16, "speed_km_per_s": 2.6, "lifetime_ps": 4.8, "percent_of_heat": 2.1}], "heat_capacity_weighted_anharmonic_linewidth_percent_of_frequency": 7.1, "cubic_forces_at_classical_thermal_displacements_percent_of_harmonic": 24, "four_phonon_percent_of_heat_carrying_phonons_scattering": 21, "tunnelling_percent_of_conductivity": 63}, "ground_state": {"method": "r²SCAN", "program": "dft", "energy_above_hull_meV_per_atom": 4, "magnetic_order": "none"}, "notes_on_the_results": {"notes": ["The conductivity would be 11% higher without four-phonon scattering, and unchanged in the relaxation-time approximation.", "Our own correction for the longest sound waves, which phono3py's mesh samples poorly, gives 7% of the conductivity.", "Tunnelling isn't calculated again for the mean values without four-phonon scattering, with one isotope of each element and in grains, but is held at 0.68 W/(m K).", "By the fitted force constants, the lowest optical mode at Γ is 48 cm⁻¹, with 45% of its kinetic energy on Ga (17% on Ga2 and 14% on Ga3), 29% on Sr (21% on Sr2) and 26% on O (11% on O3); and the lowest mode of the waves that double the cell, at q = (0, 0, 1/2), is 27 cm⁻¹, moving the atoms mostly along a, with 41% of its kinetic energy on Ga (15% on Ga2 and 13% on Ga3), 37% on Sr (17% on Sr2 and 13% on Sr3) and 23% on O. Under 40 cm⁻¹ the fit can be off by tens of cm⁻¹, and can hide a weak instability.", "At 600 K its phonons are strongly damped. Heat then also shifts their frequencies, which is left out, and can change the value by a third or more.", "A separate calculation of its harmonic spectrum, by frozen waves, found no imaginary mode at its own wavevectors."]}, "run_times": {"this_property": ["Drawing of randomly displaced supercells: 7 s on 4 vCPUs (AMD EPYC).", "r²SCAN single point, 74 runs: from 16 s (150 atoms, 2 k-points) to 1.9 min (250 atoms, 3 k-points) on 16 vCPUs (AMD EPYC), summing to 57 min.", "r²SCAN DFPT permittivity and Born charges with their ground state (50 atoms, 18 k-points, further k-points of its own for the field's response): 71 s on 16 vCPUs (AMD EPYC).", "phono3py and FourPhonon, phonon Boltzmann transport with three-phonon scattering and randomly sampled four-phonon processes, after a fit of force constants to given forces (50 atoms, 75 three-phonon q-points): 20 min on 16 vCPUs (AMD EPYC).", "Together these used 21 vCPU-hours."]}}